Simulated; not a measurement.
{"formula": "CsPbCl3", "space_group": "Pm-3m", "property": "an insulator's optical gap, which is its quasiparticle gap less the exciton's binding", "method": {"name": "G₀W₀ with the Wannier–Mott model, starting from the crystal as relaxed in r²SCAN+rVV10", "program": "dft", "as_run": ["Optical gap by G₀W₀, with the Wannier–Mott model in place of the Bethe–Salpeter equation, in the DFT code, from r²SCAN's states on its structure from r²SCAN+rVV10. Spin–orbit coupling, phonons and the ions' screening are left out."], "by_quantity": ["optical gap: G₀W₀ and the Wannier–Mott model, for the lowest exciton, which may be dark or indirect; with the binding by the Wannier–Mott model"], "in_general": "The lowest singlet exciton's binding energy is taken off G₀W₀'s gap from r²SCAN, which copper can make 1 eV too low. Spin–orbit coupling, phonons and the ions' screening are left out. The result missed 45 measured optical gaps above 3 eV by 0.4 eV on average, against HSE06's 0.8. It was 0.3 eV too high in d⁰ and f⁰ oxides under 5 eV, probably partly because our basis is incomplete, and averaged 0.3 too low above 5 eV. The DFT code calculates the quasiparticle levels and solves the equation. Our own scripts extrapolate both in k-points and basis, subtract the binding from the gap, and use the Wannier–Mott formula for an exciton that is too wide.", "caveats": ["No parameter was fitted to measurement, but r²SCAN is G₀W₀'s usual start here because it came nearest to measured gaps in tests, which may have included this crystal."]}, "notes": ["Optical gap by G₀W₀, with the Wannier–Mott model in place of the Bethe–Salpeter equation, in the DFT code, from r²SCAN's states on its structure from r²SCAN+rVV10. Spin–orbit coupling, phonons and the ions' screening are left out."], "values": {"optical_gap_by_G₀W₀_and_the_Wannier–Mott_model_in_eV": "3.67 (with the binding by the Wannier–Mott model)", "energy_of_the_lowest_direct_exciton_by_G₀W₀_and_the_Wannier–Mott_model_in_eV": 3.67, "excess_of_the_least_direct_gap_over_the_band_gap_by_G₀W₀_before_the_exciton_in_eV": 0, "binding_energy_of_the_exciton_that_the_optical_gap_counts_in_eV": "0.12 (by the Wannier–Mott model)", "band_gap_by_G₀W₀_before_the_exciton_in_eV": 3.79, "is_found_to_have_a_dark_or_weak_lowest_exciton_with_no_bright_line_within_0.4_eV_(counted_as_no_if_its_brightness_isn't_calculated)": false}, "structure": {"cell": {"a": 5.627}, "sites": [["Cs", "1a", 0, 0, 0], ["Pb", "1b", 0.5, 0.5, 0.5], ["Cl", "3c", 0, 0.5, 0.5]], "relaxed_in": "r²SCAN+rVV10", "starting_structure": "a calculated one from the Materials Project"}, "notes_on_the_results": {"notes": ["Band gap by G₀W₀: 3.79 eV, direct, at R.", "The bands' curvature at r²SCAN's least direct gap suggests an exciton with a radius of 17 Å, too wide for the equation's k-meshes, so the equation wasn't tried. The Wannier–Mott model stands in, with r²SCAN's masses and an electronic permittivity of 3.63 by perturbation theory. It gives a binding energy of 0.12 eV. The exciton's brightness isn't calculated.", "Optical gap: 3.67 eV, with a numerical error of about 0.10 eV.", "Spin–orbit coupling narrows r²SCAN's gap by 1.28 eV, which isn't included."], "on_the_method": {"caveats": ["The bands' curvature at r²SCAN's least direct gap suggests an exciton with a radius of 17 Å, too wide for the equation's k-meshes, so the equation wasn't tried. The Wannier–Mott model stands in, with r²SCAN's masses and an electronic permittivity of 3.63 by perturbation theory. It gives a binding energy of 0.12 eV."], "uncertainty_of_the_calculation": {"optical gap": "0.1 eV"}}}, "run_times": {"this_calculation": ["G₀W₀@r²SCAN quasiparticle energies with their ground state, 7 runs (5 atoms): from 17 s (2 k-points, 427 bands, 100 eV screening cutoff) to 5.8 min (2 k-points, 1,722 bands, 260 eV screening cutoff) on 4 vCPUs, summing to 11 min.", "G₀W₀@r²SCAN quasiparticle energies with their ground state (5 atoms, 128 k-points, 427 bands, 100 eV screening cutoff): 89 s on 16 vCPUs (AMD EPYC).", "r²SCAN+rVV10 single point with band energies (5 atoms, 54 k-points, bands at 16 k-points): 4 s on 4 vCPUs (AMD EPYC).", "r²SCAN single point, 2 runs (5 atoms): 2 s (54 k-points) and 3 s (256 k-points) on 4 vCPUs (AMD EPYC).", "r²SCAN single point with band energies, 4 runs (5 atoms): from 2 s (54 k-points, bands at 11 k-points) to 7 s (54 k-points, bands at 36 k-points) on 4 vCPUs, summing to 16 s.", "r²SCAN DFPT permittivity and Born charges with their ground state (5 atoms, 128 k-points, 360-point k-mesh for the field's response in a reduced basis, 768-point k-mesh for the sum of the electric susceptibility): 3.4 min on 4 vCPUs (Intel Xeon).", "r²SCAN+SOC single point with band energies (5 atoms, 54 k-points, with a search for the band edges over many further k-points): 10 s on 16 vCPUs (AMD EPYC).", "Together these used 85 vCPU-minutes."]}}